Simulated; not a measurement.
{"series": "Planar faults in zinc-blende BeSe", "what_changes": "the fault or slip", "about": "These values are gathered from the members' own records, and the series may have further members that aren't given here. A pair of members is compared in the methods that have both. The methods disagree on it if two put it in opposite orders, each by more than any stated margin, and it's otherwise too close to tell if one is within that margin. Signs are counted likewise. A percentage is null where the mean size is within the margin. Agreement between methods doesn't show that they're right.", "quantities": [{"quantity": "the fault's energy, in mJ/m²", "methods_and_checks": [{"for": ["coherent twin boundary on (1 1 1)", "extrinsic stacking fault on (1 1 1)", "inclusion of four hexagonally stacked layers on (1 1 1)", "intrinsic stacking fault on (1 1 1)", "twin lamella three spacings thick on (1 1 1)"], "about": "r²SCAN relaxed a member in the DFT code, with plane waves and PAW, and any other functional is a single point on that structure, scaled to its own volume but for HSE06 and TASK. Against measured intrinsic, I2 and single Shockley faults in 20 semiconductors, the median error was 10% (6 mJ/m²) in r²SCAN, 11% in HSE06, 18% in PBEsol and 29% in LDA. r²SCAN missed by a factor of 1.7 to 4.6 in ZnO, where it was low, and in GaN, InN, BeO, ZnS and ZnSe, where it was high. Other stackings' energies weren't checked."}, {"for": ["shifted antiphase boundary on (1 1 0)"], "about": "r²SCAN relaxed a member in the DFT code, with plane waves and PAW, and any other functional is a single point on that structure, scaled to its own volume but for HSE06 and TASK. Boundaries of this sort haven't been checked against measurements."}], "members": [{"member": "coherent twin boundary on (1 1 1)", "r2SCAN": 17.6, "HSE06": 16.6, "PBEsol": 10.7, "LDA": 11.2}, {"member": "extrinsic stacking fault on (1 1 1)", "r2SCAN": 35.5, "HSE06": 33.6, "PBEsol": 22.1, "LDA": 23.1}, {"member": "inclusion of four hexagonally stacked layers on (1 1 1)", "r2SCAN": 80.5, "HSE06": 76.8, "PBEsol": 57.7, "LDA": 61.7}, {"member": "intrinsic stacking fault on (1 1 1)", "r2SCAN": 38.7, "HSE06": 36.8, "PBEsol": 26.6, "LDA": 28.2}, {"member": "shifted antiphase boundary on (1 1 0)", "r2SCAN": 643.0, "HSE06": 641.0, "PBEsol": 650.0, "LDA": 705.0}, {"member": "twin lamella three spacings thick on (1 1 1)", "r2SCAN": 35.2, "HSE06": 33.2, "PBEsol": 21.6, "LDA": 22.5}], "agreement": {"margin": 2.0, "all methods": {"on_each_member's_sign": {"agree": 6, "disagree": 0}, "on_each_pair's_order": {"agree": 14, "disagree": 0, "too_close_to_tell": 1}}, "HSE06 against r2SCAN": {"on_each_member's_sign": {"agree": 6, "disagree": 0}, "on_each_pair's_order": {"agree": 14, "disagree": 0, "too_close_to_tell": 1}, "mean_difference": -2.08, "mean_absolute_difference_as_percent_of_the_mean_size": 1.5, "mean_absolute_difference_in_changes_between_members_as_percent_of_their_mean_size": 0.4}, "PBEsol against r2SCAN": {"on_each_member's_sign": {"agree": 6, "disagree": 0}, "on_each_pair's_order": {"agree": 14, "disagree": 0, "too_close_to_tell": 1}, "mean_difference": -10.3, "mean_absolute_difference_as_percent_of_the_mean_size": 8.9, "mean_absolute_difference_in_changes_between_members_as_percent_of_their_mean_size": 5.2}, "LDA against r2SCAN": {"on_each_member's_sign": {"agree": 6, "disagree": 0}, "on_each_pair's_order": {"agree": 14, "disagree": 0, "too_close_to_tell": 1}, "mean_difference": 0.2, "mean_absolute_difference_as_percent_of_the_mean_size": 14.4, "mean_absolute_difference_in_changes_between_members_as_percent_of_their_mean_size": 13.0}}}, {"quantity": "the narrowing of the gap in the repeated cell, in eV", "methods_and_checks": ["Repeating the fault confines an edge that it doesn't bind, which lessens a narrowing or makes it negative. A lone fault has no such part. r²SCAN relaxed a member in the DFT code, with plane waves and PAW, and any other functional is a single point on that structure, scaled to its own volume but for HSE06 and TASK. Against 12 measured falls of an exciton's energy at stacking faults, HSE06's narrowing had a median error of 23% (0.03 eV). It was within 15% for six of seven faults in 4H-SiC and 78% too large for the (4,1) fault, and 31 to 52% too small in GaN, ZnO and GaAs. Other boundaries' levels weren't checked. Cells half as long again moved five narrowings by 0.02 eV (14%) on average, and more than doubled 3C-SiC's, which is polar."], "members": [{"member": "coherent twin boundary on (1 1 1)", "HSE06": -0.044, "r2SCAN": -0.043, "TASK": -0.045}, {"member": "extrinsic stacking fault on (1 1 1)", "HSE06": -0.027, "r2SCAN": -0.027, "TASK": -0.03}, {"member": "inclusion of four hexagonally stacked layers on (1 1 1)", "HSE06": 0.003, "r2SCAN": 0.0, "TASK": -0.003}, {"member": "intrinsic stacking fault on (1 1 1)", "HSE06": -0.015, "r2SCAN": -0.016, "TASK": -0.019}, {"member": "shifted antiphase boundary on (1 1 0)", "HSE06": 0.084, "r2SCAN": 0.085, "TASK": 0.09}, {"member": "twin lamella three spacings thick on (1 1 1)", "HSE06": -0.028, "r2SCAN": -0.028, "TASK": -0.03}], "agreement": {"margin": 0.01, "all methods": {"on_each_member's_sign": {"agree": 5, "disagree": 0, "too_close_to_tell": 1}, "on_each_pair's_order": {"agree": 14, "disagree": 0, "too_close_to_tell": 1}}, "r2SCAN against HSE06": {"on_each_member's_sign": {"agree": 5, "disagree": 0, "too_close_to_tell": 1}, "on_each_pair's_order": {"agree": 14, "disagree": 0, "too_close_to_tell": 1}, "mean_difference": -0.000333, "mean_absolute_difference_as_percent_of_the_mean_size": 3.0, "mean_absolute_difference_in_changes_between_members_as_percent_of_their_mean_size": 3.5}, "TASK against HSE06": {"on_each_member's_sign": {"agree": 5, "disagree": 0, "too_close_to_tell": 1}, "on_each_pair's_order": {"agree": 14, "disagree": 0, "too_close_to_tell": 1}, "mean_difference": -0.00167, "mean_absolute_difference_as_percent_of_the_mean_size": 10.9, "mean_absolute_difference_in_changes_between_members_as_percent_of_their_mean_size": 9.4}}}]}